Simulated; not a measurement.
{"subject": "GaN with S on 1.39% of the N sites (6.1×10²⁰ cm⁻³)", "series": ["Dopants on 1.39% of the N sites of GaN (6.1×10²⁰ cm⁻³)", "S on N in GaN"], "host": {"name": "GaN", "space_group": "P6_3mc", "conventional_vectors_ang": {"a": [1.592, 2.757, 0.0], "b": [1.592, -2.757, 0.0], "c": [0.0, 0.0, -5.184]}, "about": "Its lattice was relaxed beforehand in our DFT code, with r²SCAN.", "conduction_edge_at": "Γ", "valence_edge_at": "Γ"}, "cell": {"about": "One neutral dopant in a periodic cell with the undoped lattice, so the dopants form an ordered array, all of them substitutional, with no pairs, clusters or compensating defects. It doesn't show whether so much can be dissolved, or how much of it would be active in a real sample. In particular, one neutral dopant can't form a negative DX centre by taking another's electron.", "formula": "Ga72N71S", "nearest_dopants_apart_ang": 11.0, "vectors_ang": [[0.0, 11.029, 0.0], [-9.552, 5.515, 0.0], [0.0, 0.0, 15.553]]}, "structure": {"method": "r²SCAN in VASP 6.6.1 (our patched build), on a k-mesh of 3×3×3, through Γ, with our own optimiser. PBEsol first relaxed 6 starts with no symmetry in a cell of 72 atoms: the dopant on its site, with its neighbours moved out or in, with a bond broken in either of two ways, and shaken. r²SCAN then relaxed the lowest few there, each with the symmetry that it nearly had, and the best once more with no symmetry and a bond stretched. The lowest, and up to three others that might be lower at this concentration, were then relaxed in this cell. A form with less symmetry is taken only if it's lower by about 0.03 eV. In r²SCAN, a dopant whose valence differs from the replaced atom's began with a moment, and unless one is given lost it, or was lower without it. A hybrid's own relaxation, which wasn't run, might trap a carrier that this leaves free.", "site": "N site, beside 4 Ga", "point_group": "3m", "keeps_the_site's_symmetry": true, "dopant's_move_ang": 0.02, "bonds_ang": ["Ga 2.251", "Ga 2.251", "Ga 2.251", "Ga 2.270"], "the_replaced_atom's_bonds_ang": ["Ga 1.946", "Ga 1.946", "Ga 1.946", "Ga 1.954"], "atoms_near_the_dopant_ang": ["S 0.000 0.000 0.000", "Ga 0.000 2.116 0.767", "Ga -1.833 -1.058 0.767", "Ga 1.833 -1.058 0.767", "Ga 0.000 0.000 -2.270", "N 0.000 1.876 -2.626", "N -1.625 -0.938 -2.626", "N 1.625 -0.938 -2.626", "N -1.615 2.804 0.020", "N 3.236 -0.003 0.020", "N 1.616 2.804 0.020", "N -1.620 -2.801 0.020", "N -3.236 -0.003 0.020", "N 1.620 -2.801 0.020", "Ga 0.000 0.000 3.250", "N 0.000 1.868 2.665", "N -1.618 -0.934 2.665", "N 1.618 -0.934 2.665", "Ga 3.180 1.836 0.675", "Ga 0.000 -3.672 0.675", "Ga -3.180 1.836 0.675", "Ga -1.600 -2.763 -1.943", "Ga 1.600 -2.763 -1.943", "Ga -1.593 2.767 -1.943", "Ga 3.193 -0.004 -1.943", "Ga 1.593 2.767 -1.943", "Ga -3.193 -0.004 -1.943"]}, "lattice_strain": {"method": "r²SCAN in VASP 6.6.1 (our patched build): the doped cell's stress, less the undoped cell's and corrected for the plane waves' cutoff and the forces left on its atoms, over the host's stiffness. This is the strain that would free the cell, to first order, averaged over the dopant's orientations. It includes the free carriers' own effect. The bands below are at the undoped lattice, and the gap's further change is the undoped host's under this strain, in r²SCAN.", "known_error": "Against measured lattices, for 17 dopants in Si, Ge, diamond, GaAs, GaSb and two oxides, the median error in the strain over the dopants' density was 0.25 Å³, or 9%, with every sign right, which passed our check. In those oxides, Nb's in SrTiO₃ was 1% too large, and Sn's in In₂O₃ 37% too small. It has no layered host.", "mean_linear_strain_percent": 0.36, "by_axis_percent": {"across c": 0.322, "along c": 0.435}, "linear_strain_over_the_dopants'_density_ang3": 5.89, "gap's_further_change_eV": -0.079}, "bands": {"method": "Each method is a self-consistent run in VASP 6.6.1 (our patched build) on the structure above, with a Gaussian smearing of 0.08 eV and no spin–orbit coupling. Our own script unfolds its orbitals by projecting them on the host's Bloch states. A doped cell's band edge is where most of the weight of the host's edge state has gone, so the dopant's own states may lie in the gap beyond it. Where the dopant splits degenerate states, an edge or valley is the mean of those that fold onto one k-point of the cell. Changes are from the same cell with no dopant, and an edge's own shift is against the mean potential at the cores of the host's atoms beyond the dopant's neighbours. A share on an atom is that of the weight within all the atoms' spheres. Carriers count as free where over half of their orbital (or 35%, if that gives a whole number of them) lies on the host's few states nearest the edge, or nearly all on its nearest dozen, and the edge itself holds some. Two filled orbitals that share one such state evenly count as one. The plane waves reach 430 eV, with the PAW files Ga_d_GW, N_GW and S_GW. The undoped host's Fermi surface for that many carriers comes from fine k-meshes of its primitive cell, in the same method, at 0 K, and gives the rigid bands' values. The unfolded band's shift and slope at one pair of k-points then give the values with the dopant, and those with the same carriers in a uniform background in its place. Those points lie away from the array's Bragg planes, on HSE06's surface for the nearest of 0.5, 1, 2 or 3 carriers in the cell. An ordered array also slows an orbital just by mixing in the host's states that it folds nearby, as a random alloy wouldn't. So the slope is divided by that which the same mixture of up to 14 of the nearest would have in the rigid bands. The Fermi level and the edges keep the array's repulsion between those states, except among nearly level ones, whose mean is taken. The optical mass is ne²/ε₀ωp², with ωp unscreened, so a measured plasma edge lies lower by about √ε∞. It has no enhancement by phonons. None of these functionals has the carriers' dynamical screening, which narrows a real doped crystal's gap, and only the hybrid has part of their exchange. The absorption edge is the lowest vertical transition that the carriers don't block, whether or not it's allowed, with no excitons or band tails. The band that holds no carriers is taken to shift as its edge does. The array folds host states near the conduction edge onto each other, and the dopant's self-consistent potential mixes them. The scattering potential is the root-mean-square matrix element between those that first become nearly level, about 0.65 eV from the edge and 0.40 Å⁻¹ apart, times the cell's volume. Where a second band is nearly level at the same wavevector, the mean includes the element with it too, which may be zero by symmetry. In the Born approximation the rate of scattering between them goes as its square. It isn't a mobility, and says nothing of scattering between other states. It's left out where the dopant mixes them strongly with further levels.", "known_error": "The masses missed our check against measured plasma energies: for 10 pairs of host and dopant, HSE06's median error was 32%, and the meta-GGAs' 19 to 34%. In HSE06, Mo in In₂O₃ got no mass, and counts as a miss. P in Ge was within 1%, Sn in In₂O₃ about 10% too light, C in GaAs 45% too heavy, and Nb in SrTiO₃ 65% too light. Two labs' masses for Al in ZnO themselves differ by a factor of 1.8. The rise of the absorption edge, or of the Fermi level over the valence edge, missed our check: for 10 donors in oxides and GaN, HSE06's was always above the measured one, by a median of 0.24 eV, or 82%, and the meta-GGAs' by 0.23 to 0.29 eV. It had the right order in 39 of the 41 pairs of one lab's samples that differ by over 0.05 eV. The gap's narrowing by carriers missed our check: for Si in β-Ga₂O₃ and Zn in GaAs, HSE06 gave only about 12% of that inferred from measurements, and the meta-GGAs about 5%. In our tests on F in ZnO and Al in Si, a cutoff of 620 eV with finer grids moved the meta-GGAs' change of gap, Fermi level and mass by at most 1%. For Al in 54 atoms of Si, a finer k-mesh moved HSE06's by 3%, 1% and under 1%. The array's shape matters. For 147 dopants in two shapes of cell, scaled to one concentration, r²SCAN's change of gap differed by a median of 0.012 eV (28% of it), and for one in ten by over 0.04 eV, or more than its own size. Between two shapes of cell, for 120 donors and acceptors in r²SCAN, the dopant's effect on the Fermi level differed by a median of 0.006 eV (2% of its depth), and for one in ten by over 0.04 eV (9%). Its effect on the mass differed by under 4% of the mass for nine in ten.", "r²SCAN, a meta-GGA": {"k_mesh": "3×3×3, through Γ", "spin": "It was run without spin.", "outcome": "Each dopant gives 1 free electron to the host's conduction band, or 6.1×10²⁰ cm⁻³.", "undoped_gap_eV": 2.326, "gap_change_eV": 0.014, "conduction_edge": {"shift_eV": -0.009, "weight_kept_percent": 99, "on_the_dopant_percent": 0.5}, "valence_edge": {"shift_eV": -0.023, "weight_kept_percent": 99, "on_the_dopant_percent": 0.5}, "free_electrons": {"with_the_dopant": {"fermi_level_above_the_conduction_edge_eV": 0.96, "fermi_level_above_the_valence_edge_eV": 3.3, "absorption_edge's_rise_eV": 1.092, "optical_mass_in_electron_masses": 0.372, "unscreened_plasma_energy_eV": 1.5}, "undoped_in_a_uniform_background": {"gap_change_eV": -0.012, "fermi_level_above_the_conduction_edge_eV": 0.97, "absorption_edge's_rise_eV": 1.076, "optical_mass_in_electron_masses": 0.369, "unscreened_plasma_energy_eV": 1.51}, "undoped_with_rigid_bands": {"fermi_level_above_the_conduction_edge_eV": 0.968, "absorption_edge's_rise_eV": 1.086, "optical_mass_in_electron_masses": 0.37, "optical_mass_by_axis": {"across c": 0.385, "along c": 0.343}, "unscreened_plasma_energy_eV": 1.51, "states_at_the_fermi_level_per_eV_cm3": 1.3e+21}, "rigid_bands'_change_with_spin_orbit_coupling": {"fermi_level's_depth_eV": 0.0, "optical_mass_percent": 0}}, "band_at_the_fermi_surface": {"slope_over_the_undoped_band's": 0.99, "with_only_the_seven_nearest_put_down_to_the_array": 0.99, "with_the_array's_own_slowing": 0.99, "weight_kept_percent": 98, "on_the_dopant_percent": 0.5, "mostly_in_its_shell": "s", "on_the_replaced_atom_when_undoped_percent": 0.9}, "scattering_potential_for_electrons_eV_ang3": 63.0}, "TASK, a meta-GGA made for band gaps": {"k_mesh": "3×3×3, through Γ", "spin": "It was run without spin.", "outcome": "Each dopant gives 1 free electron to the host's conduction band, or 6.1×10²⁰ cm⁻³.", "undoped_gap_eV": 2.982, "gap_change_eV": 0.003, "conduction_edge": {"shift_eV": -0.021, "weight_kept_percent": 99, "on_the_dopant_percent": 0.5}, "valence_edge": {"shift_eV": -0.024, "weight_kept_percent": 99, "on_the_dopant_percent": 0.4}, "free_electrons": {"with_the_dopant": {"fermi_level_above_the_conduction_edge_eV": 0.936, "fermi_level_above_the_valence_edge_eV": 3.922, "absorption_edge's_rise_eV": 1.06, "optical_mass_in_electron_masses": 0.364, "unscreened_plasma_energy_eV": 1.52}, "undoped_in_a_uniform_background": {"gap_change_eV": -0.024, "fermi_level_above_the_conduction_edge_eV": 0.947, "absorption_edge's_rise_eV": 1.043, "optical_mass_in_electron_masses": 0.361, "unscreened_plasma_energy_eV": 1.53}, "undoped_with_rigid_bands": {"fermi_level_above_the_conduction_edge_eV": 0.943, "absorption_edge's_rise_eV": 1.064, "optical_mass_in_electron_masses": 0.362, "optical_mass_by_axis": {"across c": 0.379, "along c": 0.333}, "unscreened_plasma_energy_eV": 1.52, "states_at_the_fermi_level_per_eV_cm3": 1.3e+21}}, "band_at_the_fermi_surface": {"slope_over_the_undoped_band's": 0.99, "with_only_the_seven_nearest_put_down_to_the_array": 0.99, "with_the_array's_own_slowing": 0.99, "weight_kept_percent": 98, "on_the_dopant_percent": 0.5, "on_the_replaced_atom_when_undoped_percent": 0.9}, "scattering_potential_for_electrons_eV_ang3": 74.0}, "LAK, a meta-GGA made for gaps and bonding": {"k_mesh": "3×3×3, through Γ", "spin": "It was run without spin.", "outcome": "Each dopant gives 1 free electron to the host's conduction band, or 6.1×10²⁰ cm⁻³.", "undoped_gap_eV": 2.699, "gap_change_eV": 0.015, "conduction_edge": {"shift_eV": -0.008, "weight_kept_percent": 99, "on_the_dopant_percent": 0.5}, "valence_edge": {"shift_eV": -0.024, "weight_kept_percent": 99, "on_the_dopant_percent": 0.4}, "free_electrons": {"with_the_dopant": {"fermi_level_above_the_conduction_edge_eV": 0.921, "fermi_level_above_the_valence_edge_eV": 3.636, "absorption_edge's_rise_eV": 1.053, "optical_mass_in_electron_masses": 0.375, "unscreened_plasma_energy_eV": 1.5}, "undoped_in_a_uniform_background": {"gap_change_eV": -0.01, "fermi_level_above_the_conduction_edge_eV": 0.931, "absorption_edge's_rise_eV": 1.037, "optical_mass_in_electron_masses": 0.372, "unscreened_plasma_energy_eV": 1.5}, "undoped_with_rigid_bands": {"fermi_level_above_the_conduction_edge_eV": 0.929, "absorption_edge's_rise_eV": 1.046, "optical_mass_in_electron_masses": 0.373, "optical_mass_by_axis": {"across c": 0.387, "along c": 0.346}, "unscreened_plasma_energy_eV": 1.5, "states_at_the_fermi_level_per_eV_cm3": 1.3e+21}}, "band_at_the_fermi_surface": {"slope_over_the_undoped_band's": 0.99, "with_only_the_seven_nearest_put_down_to_the_array": 0.99, "with_the_array's_own_slowing": 0.99, "weight_kept_percent": 98, "on_the_dopant_percent": 0.5, "on_the_replaced_atom_when_undoped_percent": 0.9}, "scattering_potential_for_electrons_eV_ang3": 69.0}, "no_result": {"HSE06": "It wasn't run in this cell."}, "agreement": "The methods agree on the number of free carriers. At the undoped lattice the gap widens in r²SCAN and LAK, and changes by no more than 0.01 eV in TASK. Against the rigid bands', the optical mass changes by no more than 8% in r²SCAN, TASK and LAK."}, "run_times": ["PBEsol relaxation of a doped cell in VASP, 6 runs (72 atoms): 178 to 315 s each on 8 vCPUs (AMD EPYC, Intel Xeon).", "r²SCAN relaxation of a doped cell in VASP, 4 runs (72 to 144 atoms): 967 to 5,989 s each on 32 vCPUs (AMD EPYC).", "r²SCAN bands of the doped cell in VASP (144 atoms): 3,134 s on 32 vCPUs (AMD EPYC).", "r²SCAN bands of the undoped cell in VASP (144 atoms): 2,691 s on 32 vCPUs (AMD EPYC).", "r²SCAN bands of the undoped cell with carriers in a uniform background in VASP (144 atoms): 1,596 s on 32 vCPUs (Intel Xeon).", "TASK bands of the doped cell in VASP (144 atoms): 4,031 s on 32 vCPUs (AMD EPYC).", "TASK bands of the undoped cell in VASP (144 atoms): 1,520 s on 32 vCPUs (AMD EPYC).", "TASK bands of the undoped cell with carriers in a uniform background in VASP (144 atoms): 2,901 s on 32 vCPUs (AMD EPYC).", "LAK bands of the doped cell in VASP (144 atoms): 1,892 s on 32 vCPUs (AMD EPYC).", "LAK bands of the undoped cell in VASP (144 atoms): 2,446 s on 32 vCPUs (AMD EPYC).", "LAK bands of the undoped cell with carriers in a uniform background in VASP (144 atoms): 2,243 s on 32 vCPUs (AMD EPYC).", "r²SCAN stress of the doped cell in VASP (144 atoms): 5,042 s on 32 vCPUs (AMD EPYC).", "r²SCAN stress of the undoped cell in VASP (144 atoms): 1,853 s on 32 vCPUs (AMD EPYC)."]}